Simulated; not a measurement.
{"subject": "2H-MoTe₂ with P on 2.08% of the Te sites (5.4×10²⁰ cm⁻³)", "series": ["Dopants on 2.08% of the Te sites of 2H-MoTe₂ (5.4×10²⁰ cm⁻³)", "P on Te in 2H-MoTe₂"], "host": {"name": "2H-MoTe₂", "space_group": "P6_3/mmc", "conventional_vectors_ang": {"a": [3.542, 0.0, 0.0], "b": [-1.771, 3.068, 0.0], "c": [0.0, 0.0, 14.181]}, "about": "Its lattice was relaxed beforehand in our DFT code, with r²SCAN+rVV10. It's the bulk layered crystal, and not a monolayer. Where the cell has several layers, only one holds a dopant.", "conduction_edge_at": "0.58 of the way from Γ to K", "valence_edge_at": "Γ"}, "cell": {"about": "One neutral dopant in a periodic cell with the undoped lattice, so the dopants form an ordered array, all of them substitutional, with no pairs, clusters or compensating defects. It doesn't show whether so much can be dissolved, or how much of it would be active in a real sample. In particular, one neutral dopant can't form a negative DX centre by taking another's electron.", "formula": "Mo24Te47P", "nearest_dopants_apart_ang": 12.3, "vectors_ang": [[0.0, 12.271, 0.0], [-10.627, 6.135, 0.0], [0.0, 0.0, 14.181]]}, "structure": {"method": "r²SCAN+rVV10 in VASP 6.6.1 (our patched build), on a k-mesh of 3×3×3, through Γ, with our own optimiser. PBEsol first relaxed 6 starts with no symmetry in a cell of 72 atoms: the dopant on its site, with its neighbours moved out or in, with a bond broken in either of two ways, and shaken. r²SCAN+rVV10 then relaxed the lowest few there, each with the symmetry that it nearly had, and the best once more with no symmetry and a bond stretched. A form with less symmetry is taken only if it's lower by about 0.03 eV. In r²SCAN+rVV10, a dopant whose valence differs from the replaced atom's began with a moment, and unless one is given lost it, or was lower without it. A hybrid's own relaxation, which wasn't run, might trap a carrier that this leaves free.", "site": "Te site, beside 3 Mo", "point_group": "3m", "keeps_the_site's_symmetry": true, "dopant's_move_ang": 0.43, "bonds_ang": ["Mo 2.396", "Mo 2.396", "Mo 2.396"], "moment_bohr_magnetons": 0.94, "the_replaced_atom's_bonds_ang": ["Mo 2.722", "Mo 2.722", "Mo 2.722"], "atoms_near_the_dopant_ang": ["P 0.000 0.000 0.000", "Mo 0.000 1.975 1.356", "Mo -1.711 -0.988 1.356", "Mo 1.710 -0.988 1.356", "Te 0.000 0.000 3.246", "Te -1.753 3.032 -0.447", "Te 3.502 0.002 -0.447", "Te 1.753 3.032 -0.447", "Te -1.750 -3.034 -0.447", "Te -3.502 0.002 -0.447", "Te 1.750 -3.034 -0.447"]}, "lattice_strain": {"method": "r²SCAN+rVV10 in VASP 6.6.1 (our patched build): the doped cell's stress, less the undoped cell's and corrected for the plane waves' cutoff and the forces left on its atoms, over the host's stiffness. This is the strain that would free the cell, to first order, averaged over the dopant's orientations. It includes the free carriers' own effect. The bands below are at the undoped lattice, and the gap's further change is the undoped host's under this strain, in r²SCAN+rVV10.", "known_error": "Against measured lattices, for 17 dopants in Si, Ge, diamond, GaAs, GaSb and two oxides, the median error in the strain over the dopants' density was 0.25 Å³, or 9%, with every sign right, which passed our check. In those oxides, Nb's in SrTiO₃ was 1% too large, and Sn's in In₂O₃ 37% too small. It has no layered host.", "mean_linear_strain_percent": -0.193, "by_axis_percent": {"across c": -0.079, "along c": -0.42}, "linear_strain_over_the_dopants'_density_ang3": -3.56, "gap's_further_change_eV": -0.02}, "bands": {"method": "Each method is a self-consistent run in VASP 6.6.1 (our patched build) on the structure above, with a Gaussian smearing of 0.08 eV and no spin–orbit coupling. Our own script unfolds its orbitals by projecting them on the host's Bloch states. A doped cell's band edge is where most of the weight of the host's edge state has gone, so the dopant's own states may lie in the gap beyond it. Where the dopant splits degenerate states, an edge or valley is the mean of those that fold onto one k-point of the cell. Changes are from the same cell with no dopant, and an edge's own shift is against the mean potential at the cores of the host's atoms beyond the dopant's neighbours. A share on an atom is that of the weight within all the atoms' spheres. Carriers count as free where over half of their orbital (or 35%, if that gives a whole number of them) lies on the host's few states nearest the edge, or nearly all on its nearest dozen, and the edge itself holds some. Two filled orbitals that share one such state evenly count as one. The plane waves reach 330 eV, with the PAW files Mo_sv, P_GW and Te_GW. Levels are from the doped cell's valence edge, and their ranges are over the k-points that were run. The dopant's own are the states with over a quarter of their weight on it, within the energies that were looked at. For these levels, an edge that isn't well defined is taken as the undoped cell's, aligned by the potential at the cores, or, in a cell with no free carriers or partly filled band, as its lowest empty level, if that is higher.", "known_error": "Which of a dopant's carriers are bound, and its own levels, weren't checked against measurements, and one dopant in a cell can't be a mixture of charge states. Mo on 6.25% of In₂O₃'s In sites has no free electrons here in HSE06, though measured Mo-doped films have 2 to 5×10²⁰ cm⁻³. In our tests on F in ZnO and Al in Si, a cutoff of 620 eV with finer grids moved the meta-GGAs' change of gap, Fermi level and mass by at most 1%. For Al in 54 atoms of Si, a finer k-mesh moved HSE06's by 3%, 1% and under 1%. The array's shape matters. For 147 dopants in two shapes of cell, scaled to one concentration, r²SCAN's change of gap differed by a median of 0.012 eV (28% of it), and for one in ten by over 0.04 eV, or more than its own size.", "r²SCAN, a meta-GGA": {"k_mesh": "3×3×3, through Γ", "spin": "It was started with a moment, and the array's moments are all parallel. An edge's level is the two spins' mean.", "outcome": "The dopant mixes so strongly with the host's valence band that its holes are neither clearly free nor clearly bound, so they are given no number, Fermi level or mass.", "moment_bohr_magnetons": {"cell": 0.94, "in_the_dopant's_sphere": 0.16, "in_its_neighbours'": 0.19}, "undoped_gap_eV": 0.878, "conduction_edge": {"shift_eV": 0.034, "weight_kept_percent": 95, "on_the_dopant_percent": 0.3, "minority_spin_over_majority_eV": 0.018}, "valence_edge": {"note": "It isn't well defined, since the dopant spreads its weight over levels that lie well apart.", "split_in_the_minority_spin_between": [{"shift_eV": -0.169, "weight_percent": 54}, {"shift_eV": 0.338, "weight_percent": 43}]}, "gap_between_the_cell's_filled_and_empty_bands_at_the_k_points_run_eV": 0.101, "next_valleys": [{"band": "conduction", "at": "K", "from_the_edge_when_undoped_eV": 0.139, "change_eV": -0.042}, {"band": "valence", "at": "K", "from_the_edge_when_undoped_eV": 0.071, "change_eV": null}], "impurity_bands_in_the_gap": [{"spin": "minority", "mean_eV": 0.26, "range_eV": [0.19, 0.34], "filled_percent": 3, "on_the_dopant_percent": 16, "on_its_neighbours_percent": 20, "can_hold_electrons": 1}], "energies_looked_at_eV": [-1.0, 1.8]}, "TASK, a meta-GGA made for band gaps": {"k_mesh": "3×3×3, through Γ", "spin": "It was started with a moment, and the array's moments are all parallel. An edge's level is the two spins' mean.", "outcome": "The dopant mixes so strongly with the host's valence band that its holes are neither clearly free nor clearly bound, so they are given no number, Fermi level or mass.", "moment_bohr_magnetons": {"cell": 0.94, "in_the_dopant's_sphere": 0.17, "in_its_neighbours'": 0.23}, "undoped_gap_eV": 1.085, "conduction_edge": {"shift_eV": 0.035, "weight_kept_percent": 96, "on_the_dopant_percent": 0.2, "minority_spin_over_majority_eV": 0.02}, "valence_edge": {"note": "It isn't well defined, since the dopant spreads its weight over levels that lie well apart.", "split_in_the_minority_spin_between": [{"shift_eV": -0.185, "weight_percent": 53}, {"shift_eV": 0.353, "weight_percent": 45}]}, "gap_between_the_cell's_filled_and_empty_bands_at_the_k_points_run_eV": 0.098, "next_valleys": [{"band": "conduction", "at": "K", "from_the_edge_when_undoped_eV": 0.027, "change_eV": -0.044}, {"band": "valence", "at": "K", "from_the_edge_when_undoped_eV": 0.038, "change_eV": null}], "impurity_bands_in_the_gap": [{"spin": "minority", "mean_eV": 0.27, "range_eV": [0.21, 0.35], "filled_percent": 3, "on_the_dopant_percent": 16, "on_its_neighbours_percent": 21, "can_hold_electrons": 1}], "energies_looked_at_eV": [-1.0, 1.9]}, "LAK, a meta-GGA made for gaps and bonding": {"k_mesh": "3×3×3, through Γ", "spin": "It was started with a moment, and the array's moments are all parallel. An edge's level is the two spins' mean.", "outcome": "The dopant mixes so strongly with the host's valence band that its holes are neither clearly free nor clearly bound, so they are given no number, Fermi level or mass.", "moment_bohr_magnetons": {"cell": 0.97, "in_the_dopant's_sphere": 0.15, "in_its_neighbours'": 0.26}, "undoped_gap_eV": 0.942, "conduction_edge": {"shift_eV": 0.034, "weight_kept_percent": 96, "on_the_dopant_percent": 0.3, "minority_spin_over_majority_eV": 0.021}, "valence_edge": {"note": "It isn't well defined, since the dopant spreads its weight over levels that lie well apart.", "split_in_the_minority_spin_between": [{"shift_eV": -0.179, "weight_percent": 51}, {"shift_eV": 0.355, "weight_percent": 46}]}, "gap_between_the_cell's_filled_and_empty_bands_at_the_k_points_run_eV": 0.131, "next_valleys": [{"band": "conduction", "at": "K", "from_the_edge_when_undoped_eV": 0.172, "change_eV": -0.039}, {"band": "valence", "at": "K", "from_the_edge_when_undoped_eV": 0.025, "change_eV": null}], "impurity_bands_in_the_gap": [{"spin": "minority", "mean_eV": 0.28, "range_eV": [0.21, 0.36], "filled_percent": 2, "on_the_dopant_percent": 15, "on_its_neighbours_percent": 20, "can_hold_electrons": 1}], "energies_looked_at_eV": [-1.0, 1.8]}, "no_result": {"HSE06": "It wasn't run in this cell."}}, "run_times": ["PBEsol relaxation of a doped cell in VASP, 8 runs (72 atoms): 781 to 2,230 s each on 8 vCPUs (AMD EPYC, Intel Xeon).", "r²SCAN+rVV10 relaxation of a doped cell in VASP, 2 runs (72 atoms): 2,130 to 5,782 s each on 32 vCPUs (AMD EPYC).", "r²SCAN bands of the doped cell in VASP (72 atoms): 2,593 s on 32 vCPUs (AMD EPYC).", "r²SCAN bands of the undoped cell in VASP (72 atoms): 676 s on 32 vCPUs (AMD EPYC).", "TASK bands of the doped cell in VASP (72 atoms): 1,973 s on 32 vCPUs (AMD EPYC).", "TASK bands of the undoped cell in VASP (72 atoms): 694 s on 32 vCPUs (AMD EPYC).", "LAK bands of the doped cell in VASP (72 atoms): 2,560 s on 32 vCPUs (Intel Xeon).", "LAK bands of the undoped cell in VASP (72 atoms): 752 s on 32 vCPUs (Intel Xeon).", "LAK bands of the undoped cell with carriers in a uniform background in VASP (72 atoms): 1,118 s on 32 vCPUs (AMD EPYC).", "r²SCAN+rVV10 stress of the doped cell in VASP (72 atoms): 3,607 s on 32 vCPUs (Intel Xeon).", "r²SCAN+rVV10 stress of the undoped cell in VASP (72 atoms): 2,081 s on 32 vCPUs (Intel Xeon)."]}